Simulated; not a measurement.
{"formula": "Sr3PdZn3", "space_group": "C2/m", "property": "relaxed structure and formation energy", "method": {"name": "r²SCAN", "program": "dft", "known_error": "On alloys and other crystals with few anions or none in our tests, it missed measured formation enthalpies by 0.05 eV per atom and volumes by 1.5% on average. Its competing phases and elements may have used any of our builds. Put on one zero, their energies agreed within 0.13 meV per atom in nine of ten, but about one magnetic run in fifty ended in another state."}, "notes": ["A learned potential took the relaxation's first steps, and DFT finished it. No distortion of lower symmetry was looked for, except any that an order of spins or orbitals brings, so the crystal may be unstable against one.", "The hull is built from a list of measured and predicted phases of these elements, in the same method. Most of those were relaxed by a learned potential and then loosely by DFT, which in a few left the potential's cell as it was.", "In our tests the cohesive energies of 22 transition metals missed by 0.4 eV per atom on average, and a compound carries its elements' errors in proportion.", "The states at the Fermi level are averaged over about 0.1 eV.", "A label such as Sr1 counts that element's sites, in the structure's order.", "The formation energy is relative to fcc Sr (ferromagnetic in r²SCAN, unlike the real metal; the moments lower that metal by about 8 meV per Sr atom), fcc Pd (ferromagnetic in r²SCAN, unlike the real metal; the moments lower that metal by about 10 meV per Pd atom) and hcp Zn.", "Our list of phases has no other structure of this formula, so none was compared."], "values": {"formation_energy_eV_per_atom": -0.356, "energy_above_hull_meV_per_atom": 13, "cohesive_energy_eV_per_atom": 2.34, "band_gap_eV": 0.0, "states_at_fermi_level_per_eV_per_atom": 0.61, "unenhanced_sommerfeld_coefficient_mJ_per_K2_per_mol_of_atoms": 1.43, "density_g_per_cm3": 4.88, "volume_Å3_per_atom": 27.5, "magnetic_order": "none", "dimensions_of_bonding": 3, "is_polar": false, "nearest_neighbours_Å": {"Pd–Zn": 2.6, "Zn–Zn": 2.65, "Sr–Zn": 3.18, "Sr–Pd": 3.27}, "neighbours": {"Sr1": "4 Pd (2 at 3.27, 1 at 3.37 and 1 at 3.73 Å), 7 Zn at 3.27 to 3.64 Å and 4 Sr (1 at 3.69, 2 at 3.99 and 1 at 4.01 Å)", "Sr2": "7 Zn at 3.22 to 3.44 Å and 6 Sr at 4.03 to 4.11 Å", "Sr3": "6 Zn at 3.18 to 3.49 Å, 2 Pd at 3.30 Å and 6 Sr at 3.99 to 4.11 Å", "Pd": "4 Zn (2 at 2.60 and 2 at 2.63 Å) and 5 Sr (2 at 3.27, 2 at 3.30 and 1 at 3.37 Å)", "Zn1": "3 Pd (2 at 2.60 and 1 at 2.63 Å), 2 Zn at 3.27 Å and 6 Sr at 3.27 to 3.64 Å", "Zn2": "2 Zn at 2.65 and 2.70 Å (123° apart) and 7 Sr at 3.22 to 3.45 Å", "Zn3": "1 Pd at 2.63 Å, 1 Zn at 2.65 Å (Pd–Zn–Zn 123°) and 7 Sr at 3.18 to 3.49 Å"}, "lowest_mixture_of_other_formulas": [{"formula": "Sr2PdZn", "space_group": "Amm2", "share_of_atoms": 0.571, "formation_energy_eV_per_atom": -0.461, "structure_is_from": "our own calculations"}, {"formula": "SrZn2", "space_group": "Imma", "share_of_atoms": 0.429, "formation_energy_eV_per_atom": -0.246, "structure_is_from": "the Materials Project"}], "energy_above_that_mixture_meV_per_atom": 13}, "structure": {"cell": {"a": 11.487, "b": 4.486, "c": 15.725, "beta": 108.16}, "sites": [["Sr", "4i", 0.0252, 0, 0.3897], ["Sr", "4i", 0.1088, 0, 0.9211], ["Sr", "4i", 0.2503, 0, 0.2396], ["Pd", "4i", 0.2685, 0, 0.6116], ["Zn", "4i", 0.3246, 0, 0.462], ["Zn", "4i", 0.4083, 0, 0.9214], ["Zn", "4i", 0.4473, 0, 0.7641]], "relaxed_in": "r²SCAN", "before_relaxation": {"source": "a calculated one from the Alexandria database", "space_group": "C2/m", "cell": {"a": 11.567, "b": 4.548, "c": 15.737, "beta": 108.65}, "sites": [["Sr", "4i", 0.0292, 0, 0.3898], ["Sr", "4i", 0.108, 0, 0.9207], ["Sr", "4i", 0.2512, 0, 0.2392], ["Pd", "4i", 0.2643, 0, 0.6109], ["Zn", "4i", 0.3334, 0, 0.4621], ["Zn", "4i", 0.4045, 0, 0.9212], ["Zn", "4i", 0.4486, 0, 0.7634]]}}, "notes_on_the_results": {"notes": ["The relaxed crystal is itself among the listed phases, one from Alexandria.", "No lower state came from starting with parallel spins."]}, "run_times": {"relaxation_and_ground_state": ["The learned potential PET-MAD, first guess at the structure, which DFT may not use (14 atoms): 10 s on 4 vCPUs (AMD EPYC).", "r²SCAN single point (14 atoms, 25 k-points, spin-polarised): 78 s on 4 vCPUs (AMD EPYC).", "r²SCAN single point, 4 runs (14 atoms): from 10 s (108 k-points, light settings) to 17 s (288 k-points) on 16 vCPUs (AMD EPYC), summing to 58 s.", "r²SCAN relaxation (14 atoms, 120 k-points, 5 steps): 20 s on 16 vCPUs (AMD EPYC).", "r²SCAN single point with band energies (14 atoms, 120 k-points, bands at 180 k-points): 31 s on 16 vCPUs (AMD EPYC).", "Together these used 35 vCPU-minutes."]}}